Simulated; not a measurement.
{"formula": "Sr3Al2Si4", "space_group": "C2/m", "property": "electric field gradients and quadrupole couplings", "method": {"name": "r²SCAN", "program": "dft", "known_error": "In our tests on 74 crystals, 83 quadrupole couplings of various elements lay typically 10% from the measured ones, and within 25% four times in five, though small ones can be far off."}, "notes": ["The gradients are for atoms at rest. Vzz is the tensor's principal value of largest size. A coupling is the size of eQVzz/h, for the isotope's tabulated quadrupole moment Q (Stone, IAEA, INDC(NDS)-0833, 2021). A site's number counts its element's sites in the structure's order."], "caution": "Some of these results are doubtful; see the notes after them.", "values": {"sites": {"Sr1": {"Vzz_1e21_V_per_m2": 1.56, "asymmetry": 0.37, "isotope": "87Sr", "quadrupole_coupling_size_MHz": 11.5, "highest_NQR_line_MHz": 1.89}, "Sr2": {"Vzz_1e21_V_per_m2": -3.07, "asymmetry": 0.68, "isotope": "87Sr", "quadrupole_coupling_size_MHz": 22.7, "highest_NQR_line_MHz": 3.63}, "Al": {"Vzz_1e21_V_per_m2": 1.77, "asymmetry": 0.86, "Vzz_axis": "at 85° to its shortest bond (to Si)", "isotope": "27Al", "quadrupole_coupling_size_MHz": 6.29, "highest_NQR_line_MHz": 1.7}, "Si1": {"Vzz_1e21_V_per_m2": 1.17, "asymmetry": 0.11}, "Si2": {"Vzz_1e21_V_per_m2": -4.19, "asymmetry": 0.61}}}, "structure": {"cell": {"a": 12.592, "b": 4.119, "c": 8.744, "beta": 109.75}, "sites": [["Sr", "2a", 0, 0, 0], ["Sr", "4i", 0.3973, 0, 0.3158], ["Al", "4i", 0.2953, 0, 0.6541], ["Si", "4i", 0.1115, 0, 0.3935], ["Si", "4i", 0.281, 0, 0.9449]], "relaxed_in": "r²SCAN", "starting_structure": "a calculated one from the Alexandria database"}, "ground_state": {"method": "r²SCAN", "program": "dft", "energy_above_hull_meV_per_atom": 11, "magnetic_order": "none"}, "notes_on_the_results": {"notes": ["By Löwdin's projections, Al's p orbital along the axis of Vzz holds 0.61 electrons, and the two across it 0.70 each on average. These counts move charge from anions to cations, so they compare only between sites with like neighbours, and to about 0.03 electron. In our tests an imbalance of under 0.2 electron followed the gradient poorly.", "At Sr1, Sr2, Si1 and Si2, a coarser mesh of k-points may change the gradient by up to a quarter, or by 0.04 × 10²¹ V/m² where it is small.", "Where the asymmetry is near 1, Vzz's sign and axis say little."]}, "run_times": {"this_property": ["r²SCAN single point with electric field gradients, 2 runs (9 atoms): 13 s (972 k-points) and 16 s (1,920 k-points) on 16 vCPUs (AMD EPYC).", "r²SCAN single point (9 atoms, 480 k-points): 9 s on 16 vCPUs (AMD EPYC).", "Together these used 10 vCPU-minutes."]}}